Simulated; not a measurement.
{"material": "amorphous Ca₂Sc₂O₅ on GaN", "family": "amorphous insulators on GaN and silicon carbide", "design": {"channel": "GaN", "host": "Ca", "guest": "Sc", "share": 0.5, "nitrogen": 0}, "what": "one periodic stack of amorphous Ca₂Sc₂O₅ and GaN(0001), with two interfaces", "formula": "Ca26Ga120Sc26H18N120O74", "method": "Quenched from the melt with the learned potential PET-MAD, and partly relaxed in r²SCAN with the channel's inner planes held. The barriers use this stack's line-up, HSE06 edges for the channel, and dielectric-dependent PBE0 edges for the vibrating glass. The channel is two mirrored halves, whose backs are capped with hydrogen and face each other across a gap.", "check_against_measurements": {"summary": "Barriers for holes were compared with 18 photoemission values from three groups, mostly of simple oxides on GaN. A change of insulator within one group's values was 0.63 eV off, against 1.03 eV for predicting no change, but among the metal oxides alone it was hardly better than predicting no change. Barriers for electrons failed the same check (1.6 eV off, no better than no change), and oxynitrides, the interface's own dipole and the other properties are unchecked.", "properties": {"barrier for holes": {"bar": "missed, with an error in a change of 0.63 eV, where 0.5 was allowed and predicting no change gives 1.03", "least_change_taken_as_resolved": "0.65 eV"}}, "failed": {"barrier for electrons": "an error in a change of 1.63 eV, against a bar of 0.50 and 1.60 for predicting no change"}}, "known_limit": "Against 12 measured cases on GaN and SiC, ten of this method's conduction edges were within about 0.8 eV, as often high as low. MgO's was about 3 eV too low, and that of an oxide of Al and Ti 1.5 eV too high. So a change in the barrier for electrons between insulators was no better than predicting none.", "caveats": ["By our own rule, a cell is partly crystallised if its cations' strongest Bragg peak is over half a perfect crystal's. Glassy ones have 0.15 to 0.4 of it, and some lie between.", "The hybrid's gaps of these glasses can miss those of real films by about 2 eV either way. Silica's is 9.9 eV against a measured 8.9 (Afanas'ev and Stesmans, 2000), and MgO's barriers on GaN are 2.3 eV for holes and 0.1 for electrons, against a measured 1.2 and 2.8 (Supardan and colleagues, 2019)."], "quench_ps": 13.8, "partly_crystallised": false, "strongest_bragg_peak_of_the_cations": 0.3, "barriers_ev": {"electrons": 1.418, "holes": 1.079}, "r2scan_gap_at_one_k_point_ev": 2.356, "largest_force_left_ev_angstrom": 0.086, "structure_from_learned_potential": {"lattice_angstrom": [[9.567, 5.524, 0.0], [-9.567, 5.524, 0.0], [0.0, 0.0, 48.283]], "sites_fractional": [["Ga", 0.9994, 0.5023, 0.5819], ["Ga", 0.1698, 0.8356, 0.5814], ["Ga", 0.0047, 0.0022, 0.5832], ["Ga", 0.1672, 0.3292, 0.5837], ["Ga", 0.3352, 0.6691, 0.5818], ["Ga", 0.3375, 0.169, 0.5824], ["Ga", 0.4985, 0.5007, 0.5805], ["Ga", 0.6685, 0.836, 0.5829], ["Ga", 0.4968, 0.995, 0.5799], ["Ga", 0.6701, 0.3385, 0.5797], ["Ga", 0.8352, 0.6682, 0.5818], ["Ga", 0.8326, 0.1666, 0.5727], ["N", 0.1663, 0.6662, 0.5682], ["N", 0.3329, 0.0014, 0.5672], ["N", 0.1697, 0.167, 0.5685], ["N", 0.33, 0.4984, 0.5685], ["N", 0.5026, 0.8326, 0.5673], ["N", 0.502, 0.3352, 0.5675], ["N", 0.6683, 0.6683, 0.5683], ["N", 0.8371, 0.0013, 0.5677], ["N", 0.6652, 0.1674, 0.5674], ["N", 0.8362, 0.5029, 0.5673], ["N", 0.0009, 0.8345, 0.5686], ["N", 0.0016, 0.3355, 0.5685], ["Ga", 0.1671, 0.6672, 0.5277], ["Ga", 0.3324, 0.0003, 0.5273], ["Ga", 0.1672, 0.1666, 0.5282], ["Ga", 0.3328, 0.4998, 0.5279], ["Ga", 0.5004, 0.8326, 0.5274], ["Ga", 0.4993, 0.3333, 0.5273], ["Ga", 0.667, 0.6668, 0.5279], ["Ga", 0.8338, 0.9973, 0.5268], ["Ga", 0.6643, 0.1666, 0.5262], ["Ga", 0.8342, 0.5012, 0.5272], ["Ga", 0.0003, 0.8335, 0.528], ["Ga", 0.0032, 0.3363, 0.5269], ["N", 0.0, 0.5, 0.5141], ["N", 0.1667, 0.8333, 0.5141], ["N", 0.0, 0.0, 0.5141], ["N", 0.1667, 0.3333, 0.5141], ["N", 0.3333, 0.6667, 0.5141], ["N", 0.3333, 0.1667, 0.5141], ["N", 0.5, 0.5, 0.5141], ["N", 0.6667, 0.8333, 0.5141], ["N", 0.5, 0.0, 0.5141], ["N", 0.6667, 0.3333, 0.5141], ["N", 0.8333, 0.6667, 0.5141], ["N", 0.8333, 0.1667, 0.5141], ["Ga", 0.0, 0.5, 0.4735], ["Ga", 0.1667, 0.8333, 0.4735], ["Ga", 0.0, 0.0, 0.4735], ["Ga", 0.1667, 0.3333, 0.4735], ["Ga", 0.3333, 0.6667, 0.4735], ["Ga", 0.3333, 0.1667, 0.4735], ["Ga", 0.5, 0.5, 0.4735], ["Ga", 0.6667, 0.8333, 0.4735], ["Ga", 0.5, 0.0, 0.4735], ["Ga", 0.6667, 0.3333, 0.4735], ["Ga", 0.8333, 0.6667, 0.4735], ["Ga", 0.8333, 0.1667, 0.4735], ["N", 0.1667, 0.6667, 0.4603], ["N", 0.3333, 1.0, 0.4603], ["N", 0.1667, 0.1667, 0.4603], ["N", 0.3333, 0.5, 0.4603], ["N", 0.5, 0.8333, 0.4603], ["N", 0.5, 0.3333, 0.4603], ["N", 0.6667, 0.6667, 0.4603], ["N", 0.8333, 1.0, 0.4603], ["N", 0.6667, 0.1667, 0.4603], ["N", 0.8333, 0.5, 0.4603], ["N", 0.0, 0.8333, 0.4603], ["N", 1.0, 0.3333, 0.4603], ["Ga", 0.1667, 0.6667, 0.4197], ["Ga", 0.3333, 1.0, 0.4197], ["Ga", 0.1667, 0.1667, 0.4197], ["Ga", 0.3333, 0.5, 0.4197], ["Ga", 0.5, 0.8333, 0.4197], ["Ga", 0.5, 0.3333, 0.4197], ["Ga", 0.6667, 0.6667, 0.4197], ["Ga", 0.8333, 1.0, 0.4197], ["Ga", 0.6667, 0.1667, 0.4197], ["Ga", 0.8333, 0.5, 0.4197], ["Ga", 0.0, 0.8333, 0.4197], ["Ga", 1.0, 0.3333, 0.4197], ["N", 0.0, 0.5, 0.4065], ["N", 0.1667, 0.8333, 0.4065], ["N", 0.0, 0.0, 0.4065], ["N", 0.1667, 0.3333, 0.4065], ["N", 0.3333, 0.6667, 0.4065], ["N", 0.3333, 0.1667, 0.4065], ["N", 0.5, 0.5, 0.4065], ["N", 0.6667, 0.8333, 0.4065], ["N", 0.5, 0.0, 0.4065], ["N", 0.6667, 0.3333, 0.4065], ["N", 0.8333, 0.6667, 0.4065], ["N", 0.8333, 0.1667, 0.4065], ["Ga", 0.0, 0.5, 0.3659], ["Ga", 0.1667, 0.8333, 0.3659], ["Ga", 0.0, 0.0, 0.3659], ["Ga", 0.1667, 0.3333, 0.3659], ["Ga", 0.3333, 0.6667, 0.3659], ["Ga", 0.3333, 0.1667, 0.3659], ["Ga", 0.5, 0.5, 0.3659], ["Ga", 0.6667, 0.8333, 0.3659], ["Ga", 0.5, 0.0, 0.3659], ["Ga", 0.6667, 0.3333, 0.3659], ["Ga", 0.8333, 0.6667, 0.3659], ["Ga", 0.8333, 0.1667, 0.3659], ["N", 0.1667, 0.6667, 0.3527], ["N", 0.3333, 1.0, 0.3527], ["N", 0.1667, 0.1667, 0.3527], ["N", 0.3333, 0.5, 0.3527], ["N", 0.5, 0.8333, 0.3527], ["N", 0.5, 0.3333, 0.3527], ["N", 0.6667, 0.6667, 0.3527], ["N", 0.8333, 1.0, 0.3527], ["N", 0.6667, 0.1667, 0.3527], ["N", 0.8333, 0.5, 0.3527], ["N", 0.0, 0.8333, 0.3527], ["N", 1.0, 0.3333, 0.3527], ["H", 0.3333, 1.0, 0.3316], ["H", 0.1667, 0.1667, 0.3316], ["H", 0.3333, 0.5, 0.3316], ["H", 0.5, 0.8333, 0.3316], ["H", 0.6667, 0.6667, 0.3316], ["H", 0.6667, 0.1667, 0.3316], ["H", 0.8333, 0.5, 0.3316], ["H", 0.0, 0.8333, 0.3316], ["H", 1.0, 0.3333, 0.3316], ["Ga", 0.9897, 0.4854, 0.9976], ["Ga", 0.1615, 0.838, 0.9973], ["Ga", 0.9957, 0.999, 0.9981], ["Ga", 0.1771, 0.339, 0.9998], ["Ga", 0.3218, 0.6726, 0.9991], ["Ga", 0.3328, 0.1676, 0.0067], ["Ga", 0.5008, 0.5051, 0.0004], ["Ga", 0.6644, 0.8262, 0.9978], ["Ga", 0.5033, 0.0015, 0.0069], ["Ga", 0.6497, 0.3223, 0.9984], ["Ga", 0.8385, 0.6621, 0.0017], ["Ga", 0.8305, 0.1629, 0.9972], ["N", 0.1516, 0.6649, 0.0122], ["N", 0.3331, 0.9987, 0.0131], ["N", 0.1643, 0.1643, 0.0135], ["N", 0.3366, 0.5118, 0.0135], ["N", 0.4984, 0.8317, 0.0128], ["N", 0.495, 0.336, 0.0147], ["N", 0.6709, 0.6664, 0.0138], ["N", 0.8279, 0.9965, 0.012], ["N", 0.6686, 0.1675, 0.0138], ["N", 0.8234, 0.4855, 0.0126], ["N", 0.0, 0.837, 0.0134], ["N", 0.0011, 0.3267, 0.0123], ["Ga", 0.1636, 0.6658, 0.0528], ["Ga", 0.3315, 0.9979, 0.0551], ["Ga", 0.164, 0.1663, 0.0543], ["Ga", 0.3339, 0.5017, 0.0536], ["Ga", 0.5002, 0.8306, 0.054], ["Ga", 0.5016, 0.3357, 0.0548], ["Ga", 0.6677, 0.6672, 0.0537], ["Ga", 0.8324, 0.9996, 0.0526], ["Ga", 0.6698, 0.1691, 0.0543], ["Ga", 0.8328, 0.4978, 0.0531], ["Ga", 0.0002, 0.8344, 0.0535], ["Ga", 0.9999, 0.3326, 0.0528], ["N", 0.0, 0.5, 0.067], ["N", 0.1667, 0.8333, 0.067], ["N", 0.0, 0.0, 0.067], ["N", 0.1667, 0.3333, 0.067], ["N", 0.3333, 0.6667, 0.067], ["N", 0.3333, 0.1667, 0.067], ["N", 0.5, 0.5, 0.067], ["N", 0.6667, 0.8333, 0.067], ["N", 0.5, 0.0, 0.067], ["N", 0.6667, 0.3333, 0.067], ["N", 0.8333, 0.6667, 0.067], ["N", 0.8333, 0.1667, 0.067], ["Ga", 0.0, 0.5, 0.1076], ["Ga", 0.1667, 0.8333, 0.1076], ["Ga", 0.0, 0.0, 0.1076], ["Ga", 0.1667, 0.3333, 0.1076], ["Ga", 0.3333, 0.6667, 0.1076], ["Ga", 0.3333, 0.1667, 0.1076], ["Ga", 0.5, 0.5, 0.1076], ["Ga", 0.6667, 0.8333, 0.1076], ["Ga", 0.5, 0.0, 0.1076], ["Ga", 0.6667, 0.3333, 0.1076], ["Ga", 0.8333, 0.6667, 0.1076], ["Ga", 0.8333, 0.1667, 0.1076], ["N", 0.1667, 0.6667, 0.1208], ["N", 0.3333, 1.0, 0.1208], ["N", 0.1667, 0.1667, 0.1208], ["N", 0.3333, 0.5, 0.1208], ["N", 0.5, 0.8333, 0.1208], ["N", 0.5, 0.3333, 0.1208], ["N", 0.6667, 0.6667, 0.1208], ["N", 0.8333, 1.0, 0.1208], ["N", 0.6667, 0.1667, 0.1208], ["N", 0.8333, 0.5, 0.1208], ["N", 0.0, 0.8333, 0.1208], ["N", 1.0, 0.3333, 0.1208], ["Ga", 0.1667, 0.6667, 0.1614], ["Ga", 0.3333, 1.0, 0.1614], ["Ga", 0.1667, 0.1667, 0.1614], ["Ga", 0.3333, 0.5, 0.1614], ["Ga", 0.5, 0.8333, 0.1614], ["Ga", 0.5, 0.3333, 0.1614], ["Ga", 0.6667, 0.6667, 0.1614], ["Ga", 0.8333, 1.0, 0.1614], ["Ga", 0.6667, 0.1667, 0.1614], ["Ga", 0.8333, 0.5, 0.1614], ["Ga", 0.0, 0.8333, 0.1614], ["Ga", 1.0, 0.3333, 0.1614], ["N", 0.0, 0.5, 0.1746], ["N", 0.1667, 0.8333, 0.1746], ["N", 0.0, 0.0, 0.1746], ["N", 0.1667, 0.3333, 0.1746], ["N", 0.3333, 0.6667, 0.1746], ["N", 0.3333, 0.1667, 0.1746], ["N", 0.5, 0.5, 0.1746], ["N", 0.6667, 0.8333, 0.1746], ["N", 0.5, 0.0, 0.1746], ["N", 0.6667, 0.3333, 0.1746], ["N", 0.8333, 0.6667, 0.1746], ["N", 0.8333, 0.1667, 0.1746], ["Ga", 0.0, 0.5, 0.2152], ["Ga", 0.1667, 0.8333, 0.2152], ["Ga", 0.0, 0.0, 0.2152], ["Ga", 0.1667, 0.3333, 0.2152], ["Ga", 0.3333, 0.6667, 0.2152], ["Ga", 0.3333, 0.1667, 0.2152], ["Ga", 0.5, 0.5, 0.2152], ["Ga", 0.6667, 0.8333, 0.2152], ["Ga", 0.5, 0.0, 0.2152], ["Ga", 0.6667, 0.3333, 0.2152], ["Ga", 0.8333, 0.6667, 0.2152], ["Ga", 0.8333, 0.1667, 0.2152], ["N", 0.1667, 0.6667, 0.2284], ["N", 0.3333, 1.0, 0.2284], ["N", 0.1667, 0.1667, 0.2284], ["N", 0.3333, 0.5, 0.2284], ["N", 0.5, 0.8333, 0.2284], ["N", 0.5, 0.3333, 0.2284], ["N", 0.6667, 0.6667, 0.2284], ["N", 0.8333, 1.0, 0.2284], ["N", 0.6667, 0.1667, 0.2284], ["N", 0.8333, 0.5, 0.2284], ["N", 0.0, 0.8333, 0.2284], ["N", 1.0, 0.3333, 0.2284], ["H", 0.3333, 1.0, 0.2495], ["H", 0.1667, 0.1667, 0.2495], ["H", 0.3333, 0.5, 0.2495], ["H", 0.5, 0.8333, 0.2495], ["H", 0.6667, 0.6667, 0.2495], ["H", 0.6667, 0.1667, 0.2495], ["H", 0.8333, 0.5, 0.2495], ["H", 0.0, 0.8333, 0.2495], ["H", 1.0, 0.3333, 0.2495], ["O", 0.4835, 0.7347, 0.7268], ["Sc", 0.9612, 0.3724, 0.7075], ["O", 0.1297, 0.9114, 0.7349], ["O", 0.6376, 0.5205, 0.8386], ["O", 0.0059, 0.0991, 0.9078], ["Ca", 0.379, 0.5739, 0.9426], ["O", 0.9394, 0.465, 0.8299], ["Ca", 0.3498, 0.8806, 0.9314], ["O", 0.4528, 0.0603, 0.745], ["O", 0.6966, 0.9862, 0.8907], ["Ca", 0.1829, 0.014, 0.647], ["O", 0.1661, 0.0829, 0.8557], ["O", 0.3716, 0.6979, 0.9047], ["O", 0.7018, 0.0933, 0.7811], ["Ca", 0.7708, 0.5213, 0.7618], ["Ca", 0.4041, 0.1641, 0.7028], ["Ca", 0.4427, 0.32, 0.9357], ["O", 0.9749, 0.4494, 0.9596], ["O", 0.6215, 0.7347, 0.8627], ["Ca", 0.8573, 0.9393, 0.8729], ["O", 0.2671, 0.1152, 0.9102], ["O", 0.8486, 0.9682, 0.7428], ["Sc", 0.3287, 0.6588, 0.6983], ["Sc", 0.3137, 0.0343, 0.8745], ["Sc", 0.9387, 0.3494, 0.8631], ["O", 0.498, 0.499, 0.619], ["Ca", 0.0341, 0.2751, 0.9413], ["Sc", 0.7099, 0.9819, 0.8172], ["Ca", 0.7571, 0.3297, 0.9362], ["O", 0.0407, 0.2765, 0.73], ["Sc", 0.0245, 0.6864, 0.6433], ["O", 0.5701, 0.2525, 0.9642], ["Sc", 0.2516, 0.5233, 0.8803], ["O", 0.137, 0.8237, 0.9053], ["Ca", 0.5129, 0.683, 0.6448], ["O", 0.7164, 0.1644, 0.6487], ["O", 0.3338, 0.5208, 0.6742], ["O", 0.4812, 0.9936, 0.617], ["Sc", 0.7177, 0.6507, 0.9441], ["O", 0.682, 0.3496, 0.6182], ["O", 0.5611, 0.3411, 0.6679], ["O", 0.2304, 0.8498, 0.8466], ["O", 0.2241, 0.1648, 0.6824], ["O", 0.1462, 0.3118, 0.6212], ["Sc", 0.5237, 0.164, 0.6388], ["O", 0.6683, 0.6274, 0.6711], ["Sc", 0.2659, 0.9641, 0.765], ["Sc", 0.3636, 0.8079, 0.8229], ["Ca", 0.7031, 0.786, 0.7112], ["O", 0.3798, 0.4008, 0.8181], ["Sc", 0.8376, 0.3639, 0.6481], ["O", 0.8957, 0.6932, 0.7937], ["Sc", 0.1766, 0.2124, 0.8868], ["O", 0.3056, 0.8225, 0.7844], ["Ca", 0.046, 0.7223, 0.7065], ["O", 0.538, 0.9477, 0.842], ["O", 0.2257, 0.3557, 0.9635], ["O", 0.9868, 0.4971, 0.6206], ["O", 0.1624, 0.0286, 0.7893], ["O", 0.5256, 0.5103, 0.963], ["O", 0.6773, 0.3634, 0.7999], ["O", 0.3986, 0.0284, 0.6675], ["Ca", 0.1336, 0.2136, 0.8182], ["Ca", 0.1122, 0.4627, 0.762], ["O", 0.9209, 0.701, 0.8562], ["O", 0.612, 0.3563, 0.7295], ["Sc", 0.8782, 0.1508, 0.7541], ["O", 0.7881, 0.1815, 0.8382], ["O", 0.3617, 0.1814, 0.6202], ["O", 0.8125, 0.1579, 0.9593], ["O", 0.8334, 0.9801, 0.6799], ["Ca", 0.9236, 0.1344, 0.642], ["Sc", 0.5103, 0.3286, 0.8253], ["Sc", 0.6314, 0.1258, 0.8705], ["O", 0.2953, 0.4049, 0.9055], ["Sc", 0.8351, 0.299, 0.8023], ["O", 0.6495, 0.7923, 0.9603], ["O", 0.9981, 0.019, 0.9606], ["O", 0.8781, 0.97, 0.8251], ["Sc", 0.0887, 0.7068, 0.8724], ["O", 0.0043, 0.0047, 0.6208], ["O", 0.8694, 0.3805, 0.7606], ["Ca", 0.5086, 0.8706, 0.7615], ["O", 0.339, 0.6819, 0.6194], ["O", 0.1742, 0.8326, 0.6198], ["O", 0.5446, 0.7797, 0.8032], ["Sc", 0.3507, 0.845, 0.6448], ["O", 0.4552, 0.9934, 0.893], ["O", 0.013, 0.8183, 0.6686], ["Ca", 0.1686, 0.4973, 0.6439], ["O", 0.8712, 0.6553, 0.9644], ["Ca", 0.0509, 0.8948, 0.8258], ["Sc", 0.5085, 0.6164, 0.8292], ["Sc", 0.8277, 0.5627, 0.8242], ["O", 0.1089, 0.3236, 0.8611], ["O", 0.3498, 0.6456, 0.8462], ["O", 0.1722, 0.8813, 0.96], ["Sc", 0.0699, 0.9558, 0.9289], ["O", 0.123, 0.5621, 0.7205], ["O", 0.9977, 0.2662, 0.7895], ["O", 0.8644, 0.4962, 0.6801], ["Ca", 0.6514, 0.0242, 0.6848], ["O", 0.6617, 0.4836, 0.9191], ["O", 0.4707, 0.8169, 0.6729], ["Sc", 0.6488, 0.2181, 0.749], ["O", 0.3036, 0.705, 0.9624], ["O", 0.8377, 0.6521, 0.6206], ["O", 0.8095, 0.6595, 0.7255], ["Ca", 0.9521, 0.8707, 0.764], ["O", 0.9803, 0.3292, 0.669], ["O", 0.8448, 0.8043, 0.9143], ["O", 0.0735, 0.5297, 0.8873], ["O", 0.7858, 0.2877, 0.8908], ["O", 0.4865, 0.1925, 0.8553], ["O", 0.6873, 0.85, 0.6198], ["Ca", 0.3278, 0.3348, 0.6513], ["Sc", 0.6975, 0.4956, 0.6976], ["Ca", 0.7175, 0.6121, 0.8815], ["O", 0.1805, 0.691, 0.6678], ["Ca", 0.0327, 0.0765, 0.7069], ["O", 0.7565, 0.1788, 0.7215], ["Sc", 0.5168, 0.8278, 0.878], ["Ca", 0.7869, 0.9743, 0.9339], ["Sc", 0.6526, 0.4988, 0.6379], ["Ca", 0.8391, 0.8307, 0.6474], ["Ca", 0.0578, 0.6571, 0.9421]]}, "structure_after_r2scan": {"lattice_angstrom": [[9.567, 5.524, 0.0], [-9.567, 5.524, 0.0], [0.0, 0.0, 48.283]], "sites_fractional": [["Ga", 0.0002, 0.5021, 0.5819], ["Ga", 0.1705, 0.8355, 0.5814], ["Ga", 0.006, 0.0025, 0.5833], ["Ga", 0.1684, 0.3296, 0.5837], ["Ga", 0.3361, 0.6693, 0.5819], ["Ga", 0.3386, 0.1691, 0.5824], ["Ga", 0.4996, 0.5007, 0.5807], ["Ga", 0.6698, 0.8361, 0.5829], ["Ga", 0.4972, 0.9952, 0.58], ["Ga", 0.6708, 0.3385, 0.5799], ["Ga", 0.8361, 0.6679, 0.5818], ["Ga", 0.8332, 0.1668, 0.573], ["N", 0.1672, 0.6664, 0.5682], ["N", 0.3336, 0.0015, 0.5673], ["N", 0.1709, 0.1673, 0.5684], ["N", 0.3315, 0.4989, 0.5686], ["N", 0.5034, 0.8329, 0.5674], ["N", 0.5031, 0.3356, 0.5675], ["N", 0.6693, 0.6681, 0.5683], ["N", 0.8382, 0.0018, 0.5677], ["N", 0.6656, 0.1675, 0.5675], ["N", 0.8371, 0.5028, 0.5673], ["N", 0.0018, 0.8346, 0.5686], ["N", 0.0025, 0.3357, 0.5685], ["Ga", 0.1673, 0.6672, 0.5279], ["Ga", 0.3325, 0.0004, 0.5275], ["Ga", 0.1675, 0.1667, 0.5283], ["Ga", 0.333, 0.4999, 0.5281], ["Ga", 0.5004, 0.8326, 0.5275], ["Ga", 0.4994, 0.3334, 0.5275], ["Ga", 0.6672, 0.6667, 0.528], ["Ga", 0.8341, 0.9974, 0.527], ["Ga", 0.6643, 0.1666, 0.5264], ["Ga", 0.8343, 0.5013, 0.5273], ["Ga", 0.0004, 0.8335, 0.5281], ["Ga", 0.0034, 0.3364, 0.5271], ["N", 0.0, 0.5, 0.5141], ["N", 0.1667, 0.8333, 0.5141], ["N", 0.0, 0.0, 0.5141], ["N", 0.1667, 0.3333, 0.5141], ["N", 0.3333, 0.6667, 0.5141], ["N", 0.3333, 0.1667, 0.5141], ["N", 0.5, 0.5, 0.5141], ["N", 0.6667, 0.8333, 0.5141], ["N", 0.5, 0.0, 0.5141], ["N", 0.6667, 0.3333, 0.5141], ["N", 0.8333, 0.6667, 0.5141], ["N", 0.8333, 0.1667, 0.5141], ["Ga", 0.0, 0.5, 0.4735], ["Ga", 0.1667, 0.8333, 0.4735], ["Ga", 0.0, 0.0, 0.4735], ["Ga", 0.1667, 0.3333, 0.4735], ["Ga", 0.3333, 0.6667, 0.4735], ["Ga", 0.3333, 0.1667, 0.4735], ["Ga", 0.5, 0.5, 0.4735], ["Ga", 0.6667, 0.8333, 0.4735], ["Ga", 0.5, 0.0, 0.4735], ["Ga", 0.6667, 0.3333, 0.4735], ["Ga", 0.8333, 0.6667, 0.4735], ["Ga", 0.8333, 0.1667, 0.4735], ["N", 0.1667, 0.6667, 0.4603], ["N", 0.3333, 1.0, 0.4603], ["N", 0.1667, 0.1667, 0.4603], ["N", 0.3333, 0.5, 0.4603], ["N", 0.5, 0.8333, 0.4603], ["N", 0.5, 0.3333, 0.4603], ["N", 0.6667, 0.6667, 0.4603], ["N", 0.8333, 1.0, 0.4603], ["N", 0.6667, 0.1667, 0.4603], ["N", 0.8333, 0.5, 0.4603], ["N", 0.0, 0.8333, 0.4603], ["N", 1.0, 0.3333, 0.4603], ["Ga", 0.1667, 0.6667, 0.4197], ["Ga", 0.3333, 1.0, 0.4197], ["Ga", 0.1667, 0.1667, 0.4197], ["Ga", 0.3333, 0.5, 0.4197], ["Ga", 0.5, 0.8333, 0.4197], ["Ga", 0.5, 0.3333, 0.4197], ["Ga", 0.6667, 0.6667, 0.4197], ["Ga", 0.8333, 1.0, 0.4197], ["Ga", 0.6667, 0.1667, 0.4197], ["Ga", 0.8333, 0.5, 0.4197], ["Ga", 0.0, 0.8333, 0.4197], ["Ga", 1.0, 0.3333, 0.4197], ["N", 0.0, 0.5, 0.4065], ["N", 0.1667, 0.8333, 0.4065], ["N", 0.0, 0.0, 0.4065], ["N", 0.1667, 0.3333, 0.4065], ["N", 0.3333, 0.6667, 0.4065], ["N", 0.3333, 0.1667, 0.4065], ["N", 0.5, 0.5, 0.4065], ["N", 0.6667, 0.8333, 0.4065], ["N", 0.5, 0.0, 0.4065], ["N", 0.6667, 0.3333, 0.4065], ["N", 0.8333, 0.6667, 0.4065], ["N", 0.8333, 0.1667, 0.4065], ["Ga", 0.0, 0.5, 0.3659], ["Ga", 0.1667, 0.8333, 0.3659], ["Ga", 0.0, 0.0, 0.3659], ["Ga", 0.1667, 0.3333, 0.3659], ["Ga", 0.3333, 0.6667, 0.3659], ["Ga", 0.3333, 0.1667, 0.3659], ["Ga", 0.5, 0.5, 0.3659], ["Ga", 0.6667, 0.8333, 0.3659], ["Ga", 0.5, 0.0, 0.3659], ["Ga", 0.6667, 0.3333, 0.3659], ["Ga", 0.8333, 0.6667, 0.3659], ["Ga", 0.8333, 0.1667, 0.3659], ["N", 0.1667, 0.6667, 0.3527], ["N", 0.3333, 1.0, 0.3527], ["N", 0.1667, 0.1667, 0.3527], ["N", 0.3333, 0.5, 0.3527], ["N", 0.5, 0.8333, 0.3527], ["N", 0.5, 0.3333, 0.3527], ["N", 0.6667, 0.6667, 0.3527], ["N", 0.8333, 1.0, 0.3527], ["N", 0.6667, 0.1667, 0.3527], ["N", 0.8333, 0.5, 0.3527], ["N", 0.0, 0.8333, 0.3527], ["N", 1.0, 0.3333, 0.3527], ["H", 0.3333, 1.0, 0.3316], ["H", 0.1667, 0.1667, 0.3316], ["H", 0.3333, 0.5, 0.3316], ["H", 0.5, 0.8333, 0.3316], ["H", 0.6667, 0.6667, 0.3316], ["H", 0.6667, 0.1667, 0.3316], ["H", 0.8333, 0.5, 0.3316], ["H", 0.0, 0.8333, 0.3316], ["H", 1.0, 0.3333, 0.3316], ["Ga", 0.9898, 0.4861, 0.9977], ["Ga", 0.1621, 0.8384, 0.9975], ["Ga", 0.9964, 0.9992, 0.9982], ["Ga", 0.1759, 0.3388, 0.9992], ["Ga", 0.3219, 0.6726, 0.999], ["Ga", 0.3336, 0.1677, 0.006], ["Ga", 0.5014, 0.5047, 0.0002], ["Ga", 0.6647, 0.8262, 0.9979], ["Ga", 0.5038, 0.0027, 0.0064], ["Ga", 0.65, 0.3224, 0.9986], ["Ga", 0.8393, 0.6629, 0.0018], ["Ga", 0.8308, 0.1631, 0.9974], ["N", 0.1522, 0.6653, 0.0123], ["N", 0.3334, 0.9991, 0.0133], ["N", 0.1654, 0.1654, 0.0132], ["N", 0.3365, 0.5109, 0.0132], ["N", 0.4988, 0.8324, 0.0126], ["N", 0.4955, 0.336, 0.0147], ["N", 0.6713, 0.6663, 0.0137], ["N", 0.8283, 0.9966, 0.0122], ["N", 0.6692, 0.1681, 0.0139], ["N", 0.824, 0.4863, 0.0128], ["N", 0.0007, 0.8374, 0.0136], ["N", 0.001, 0.3273, 0.0123], ["Ga", 0.1635, 0.6658, 0.0527], ["Ga", 0.3316, 0.9981, 0.0549], ["Ga", 0.1642, 0.1665, 0.0539], ["Ga", 0.3338, 0.5016, 0.0533], ["Ga", 0.5003, 0.8308, 0.0538], ["Ga", 0.5014, 0.3357, 0.0547], ["Ga", 0.6677, 0.6671, 0.0536], ["Ga", 0.8324, 0.9996, 0.0526], ["Ga", 0.6698, 0.1691, 0.0542], ["Ga", 0.8327, 0.4979, 0.0531], ["Ga", 0.0002, 0.8345, 0.0535], ["Ga", 0.0, 0.3326, 0.0527], ["N", 0.0, 0.5, 0.067], ["N", 0.1667, 0.8333, 0.067], ["N", 0.0, 0.0, 0.067], ["N", 0.1667, 0.3333, 0.067], ["N", 0.3333, 0.6667, 0.067], ["N", 0.3333, 0.1667, 0.067], ["N", 0.5, 0.5, 0.067], ["N", 0.6667, 0.8333, 0.067], ["N", 0.5, 0.0, 0.067], ["N", 0.6667, 0.3333, 0.067], ["N", 0.8333, 0.6667, 0.067], ["N", 0.8333, 0.1667, 0.067], ["Ga", 0.0, 0.5, 0.1076], ["Ga", 0.1667, 0.8333, 0.1076], ["Ga", 0.0, 0.0, 0.1076], ["Ga", 0.1667, 0.3333, 0.1076], ["Ga", 0.3333, 0.6667, 0.1076], ["Ga", 0.3333, 0.1667, 0.1076], ["Ga", 0.5, 0.5, 0.1076], ["Ga", 0.6667, 0.8333, 0.1076], ["Ga", 0.5, 0.0, 0.1076], ["Ga", 0.6667, 0.3333, 0.1076], ["Ga", 0.8333, 0.6667, 0.1076], ["Ga", 0.8333, 0.1667, 0.1076], ["N", 0.1667, 0.6667, 0.1208], ["N", 0.3333, 1.0, 0.1208], ["N", 0.1667, 0.1667, 0.1208], ["N", 0.3333, 0.5, 0.1208], ["N", 0.5, 0.8333, 0.1208], ["N", 0.5, 0.3333, 0.1208], ["N", 0.6667, 0.6667, 0.1208], ["N", 0.8333, 1.0, 0.1208], ["N", 0.6667, 0.1667, 0.1208], ["N", 0.8333, 0.5, 0.1208], ["N", 0.0, 0.8333, 0.1208], ["N", 1.0, 0.3333, 0.1208], ["Ga", 0.1667, 0.6667, 0.1614], ["Ga", 0.3333, 1.0, 0.1614], ["Ga", 0.1667, 0.1667, 0.1614], ["Ga", 0.3333, 0.5, 0.1614], ["Ga", 0.5, 0.8333, 0.1614], ["Ga", 0.5, 0.3333, 0.1614], ["Ga", 0.6667, 0.6667, 0.1614], ["Ga", 0.8333, 1.0, 0.1614], ["Ga", 0.6667, 0.1667, 0.1614], ["Ga", 0.8333, 0.5, 0.1614], ["Ga", 0.0, 0.8333, 0.1614], ["Ga", 1.0, 0.3333, 0.1614], ["N", 0.0, 0.5, 0.1746], ["N", 0.1667, 0.8333, 0.1746], ["N", 0.0, 0.0, 0.1746], ["N", 0.1667, 0.3333, 0.1746], ["N", 0.3333, 0.6667, 0.1746], ["N", 0.3333, 0.1667, 0.1746], ["N", 0.5, 0.5, 0.1746], ["N", 0.6667, 0.8333, 0.1746], ["N", 0.5, 0.0, 0.1746], ["N", 0.6667, 0.3333, 0.1746], ["N", 0.8333, 0.6667, 0.1746], ["N", 0.8333, 0.1667, 0.1746], ["Ga", 0.0, 0.5, 0.2152], ["Ga", 0.1667, 0.8333, 0.2152], ["Ga", 0.0, 0.0, 0.2152], ["Ga", 0.1667, 0.3333, 0.2152], ["Ga", 0.3333, 0.6667, 0.2152], ["Ga", 0.3333, 0.1667, 0.2152], ["Ga", 0.5, 0.5, 0.2152], ["Ga", 0.6667, 0.8333, 0.2152], ["Ga", 0.5, 0.0, 0.2152], ["Ga", 0.6667, 0.3333, 0.2152], ["Ga", 0.8333, 0.6667, 0.2152], ["Ga", 0.8333, 0.1667, 0.2152], ["N", 0.1667, 0.6667, 0.2284], ["N", 0.3333, 1.0, 0.2284], ["N", 0.1667, 0.1667, 0.2284], ["N", 0.3333, 0.5, 0.2284], ["N", 0.5, 0.8333, 0.2284], ["N", 0.5, 0.3333, 0.2284], ["N", 0.6667, 0.6667, 0.2284], ["N", 0.8333, 1.0, 0.2284], ["N", 0.6667, 0.1667, 0.2284], ["N", 0.8333, 0.5, 0.2284], ["N", 0.0, 0.8333, 0.2284], ["N", 1.0, 0.3333, 0.2284], ["H", 0.3333, 1.0, 0.2495], ["H", 0.1667, 0.1667, 0.2495], ["H", 0.3333, 0.5, 0.2495], ["H", 0.5, 0.8333, 0.2495], ["H", 0.6667, 0.6667, 0.2495], ["H", 0.6667, 0.1667, 0.2495], ["H", 0.8333, 0.5, 0.2495], ["H", 0.0, 0.8333, 0.2495], ["H", 1.0, 0.3333, 0.2495], ["O", 0.4935, 0.741, 0.7263], ["Sc", 0.9637, 0.3742, 0.7078], ["O", 0.1412, 0.9056, 0.7354], ["O", 0.6443, 0.5201, 0.8395], ["O", 0.0107, 0.0993, 0.908], ["Ca", 0.3779, 0.5721, 0.9424], ["O", 0.9445, 0.4654, 0.8304], ["Ca", 0.3521, 0.8795, 0.9312], ["O", 0.4608, 0.0612, 0.7457], ["O", 0.7014, 0.9855, 0.8914], ["Ca", 0.1847, 0.0136, 0.6473], ["O", 0.1748, 0.0857, 0.8559], ["O", 0.3732, 0.6973, 0.905], ["O", 0.7103, 0.0949, 0.7816], ["Ca", 0.7746, 0.5224, 0.7619], ["Ca", 0.4062, 0.1625, 0.7033], ["Ca", 0.4465, 0.3202, 0.9346], ["O", 0.9732, 0.4507, 0.9598], ["O", 0.6272, 0.7339, 0.8635], ["Ca", 0.8618, 0.9391, 0.8736], ["O", 0.2717, 0.1146, 0.9105], ["O", 0.8618, 0.9729, 0.7423], ["Sc", 0.3342, 0.6607, 0.6984], ["Sc", 0.3192, 0.0343, 0.8745], ["Sc", 0.9446, 0.3497, 0.8636], ["O", 0.5013, 0.5, 0.6192], ["Ca", 0.0286, 0.2781, 0.9401], ["Sc", 0.7173, 0.9832, 0.8178], ["Ca", 0.7563, 0.3298, 0.9362], ["O", 0.0468, 0.2808, 0.7302], ["Sc", 0.0261, 0.6854, 0.6433], ["O", 0.5693, 0.2509, 0.9646], ["Sc", 0.2574, 0.5225, 0.8802], ["O", 0.1409, 0.8239, 0.9055], ["Ca", 0.5163, 0.685, 0.6449], ["O", 0.7164, 0.1634, 0.6492], ["O", 0.3377, 0.522, 0.6741], ["O", 0.4834, 0.9942, 0.6171], ["Sc", 0.7193, 0.6512, 0.9442], ["O", 0.6835, 0.3491, 0.6183], ["O", 0.5642, 0.341, 0.6681], ["O", 0.2379, 0.8506, 0.8472], ["O", 0.2273, 0.1647, 0.6824], ["O", 0.1477, 0.3129, 0.6211], ["Sc", 0.5254, 0.1643, 0.6392], ["O", 0.6728, 0.6287, 0.6712], ["Sc", 0.2746, 0.9618, 0.7657], ["Sc", 0.3705, 0.8072, 0.8235], ["Ca", 0.7116, 0.788, 0.7113], ["O", 0.387, 0.4016, 0.8189], ["Sc", 0.839, 0.3629, 0.6487], ["O", 0.8992, 0.6944, 0.7938], ["Sc", 0.1829, 0.2127, 0.8871], ["O", 0.3145, 0.8203, 0.7848], ["Ca", 0.0517, 0.7222, 0.7061], ["O", 0.5451, 0.9472, 0.8427], ["O", 0.2184, 0.3565, 0.9627], ["O", 0.9878, 0.4959, 0.6207], ["O", 0.1688, 0.0256, 0.7894], ["O", 0.5246, 0.5081, 0.9628], ["O", 0.6837, 0.3648, 0.8001], ["O", 0.3997, 0.0282, 0.6677], ["Ca", 0.1394, 0.2168, 0.8187], ["Ca", 0.1181, 0.4667, 0.7619], ["O", 0.9279, 0.703, 0.8564], ["O", 0.6184, 0.357, 0.7297], ["Sc", 0.8863, 0.1532, 0.7546], ["O", 0.7941, 0.1819, 0.8387], ["O", 0.363, 0.181, 0.6202], ["O", 0.811, 0.1566, 0.9596], ["O", 0.8349, 0.9801, 0.6796], ["Ca", 0.9205, 0.1328, 0.6418], ["Sc", 0.5175, 0.3293, 0.8259], ["Sc", 0.6373, 0.1248, 0.871], ["O", 0.3083, 0.407, 0.9049], ["Sc", 0.8415, 0.3004, 0.8028], ["O", 0.6514, 0.7917, 0.9605], ["O", 0.9975, 0.0157, 0.9608], ["O", 0.8866, 0.9741, 0.8262], ["Sc", 0.0949, 0.707, 0.8726], ["O", 0.0068, 0.0058, 0.6209], ["O", 0.8748, 0.3823, 0.7607], ["Ca", 0.5172, 0.8706, 0.7621], ["O", 0.34, 0.6806, 0.6195], ["O", 0.1752, 0.8323, 0.6198], ["O", 0.5534, 0.7803, 0.8038], ["Sc", 0.3522, 0.8448, 0.6448], ["O", 0.4601, 0.9922, 0.8933], ["O", 0.0154, 0.8174, 0.6685], ["Ca", 0.1696, 0.4965, 0.6445], ["O", 0.8726, 0.6568, 0.9646], ["Ca", 0.0559, 0.8973, 0.8262], ["Sc", 0.5165, 0.6169, 0.8298], ["Sc", 0.8341, 0.5641, 0.8245], ["O", 0.1145, 0.3233, 0.8616], ["O", 0.3572, 0.6458, 0.8467], ["O", 0.1745, 0.882, 0.9602], ["Sc", 0.0733, 0.9561, 0.929], ["O", 0.1288, 0.5634, 0.7204], ["O", 0.0057, 0.2708, 0.7897], ["O", 0.8677, 0.4965, 0.6803], ["Ca", 0.6517, 0.0232, 0.6855], ["O", 0.668, 0.484, 0.9195], ["O", 0.4729, 0.8177, 0.6726], ["Sc", 0.6561, 0.2197, 0.7495], ["O", 0.3034, 0.704, 0.9624], ["O", 0.8394, 0.6521, 0.6205], ["O", 0.8166, 0.6608, 0.7254], ["Ca", 0.9631, 0.8711, 0.7632], ["O", 0.9811, 0.3271, 0.6693], ["O", 0.8494, 0.8039, 0.9148], ["O", 0.0793, 0.5293, 0.8875], ["O", 0.7927, 0.2862, 0.8918], ["O", 0.4936, 0.1914, 0.8556], ["O", 0.691, 0.8518, 0.6197], ["Ca", 0.3301, 0.3351, 0.6514], ["Sc", 0.7012, 0.4963, 0.6979], ["Ca", 0.7251, 0.613, 0.8818], ["O", 0.183, 0.6906, 0.6677], ["Ca", 0.0346, 0.0869, 0.7061], ["O", 0.764, 0.1802, 0.7218], ["Sc", 0.5216, 0.8272, 0.8786], ["Ca", 0.7907, 0.9737, 0.9343], ["Sc", 0.6551, 0.4992, 0.6382], ["Ca", 0.8421, 0.8307, 0.6474], ["Ca", 0.0587, 0.6586, 0.9421]]}, "definitions": "The barrier for holes is the channel's valence edge less the insulator's, and that for electrons is the insulator's conduction edge less the channel's. By our own rule, the glass's valence edge passes over one filled level for every 20 anions, which in oxides usually puts it 0.2 to 0.7 eV under the highest, and with nitrogen can put it further. Its conduction edge passes over up to as many empty levels that are spread over fewer than ten atoms.", "run_times": ["r²SCAN and HSE06 on the channel's crystal (4 atoms): 11 s on 16 vCPUs (Intel Xeon).", "melt, quench and vibrations of the glass with PET-MAD, 6 runs (108 atoms): 1,427 to 1,481 s each on 4 vCPUs (Intel Xeon).", "r²SCAN relaxation of the glass in the DFT code, 6 runs (108 atoms): 115 to 456 s each on 16 vCPUs (AMD EPYC).", "levels of the glass in the DFT code, once with HSE06 and twice with dielectric-dependent PBE0, 6 runs (108 atoms): 247 to 586 s each on 16 vCPUs (AMD EPYC, Intel Xeon).", "melt and quench of the insulator on the channel with PET-MAD, 10 runs (294 atoms): 735 to 2,307 s each on 16 vCPUs (AMD EPYC, Intel Xeon).", "r²SCAN relaxation of the stack in the DFT code, 10 runs (384 atoms): 409 to 1,208 s each on 16 vCPUs (AMD EPYC, Intel Xeon)."]}